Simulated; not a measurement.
{"formula": "SrPd2Bi2", "space_group": "P2_1/m", "property": "relaxed structure and formation energy", "method": {"name": "r²SCAN+rVV10", "program": "dft", "known_error": "On compounds with a large volume per atom in our tests, it missed measured formation enthalpies by 0.06 eV per atom and volumes by 1.7% on average. Its competing phases and elements may have used one too. Put on one zero, their energies agreed within 0.13 meV per atom in nine of ten, but about one magnetic run in fifty ended in another state."}, "notes": ["A learned potential took the relaxation's first steps, and DFT finished it. No distortion of lower symmetry was looked for, except any that an order of spins or orbitals brings, so the crystal may be unstable against one.", "The values with spin–orbit coupling rest on a further run, with no atom moved. All the others leave it out. In our tests on four compounds of Pb, formation energies lay 0.12 eV per atom below measured enthalpies on average without the coupling, and 0.03 below with it.", "The hull is built from a list of measured and predicted phases of these elements, in the same method. Most of those were relaxed by a learned potential and then loosely by DFT, which in a few left the potential's cell as it was.", "In our tests the cohesive energies of 22 transition metals missed by 0.4 eV per atom on average, and a compound carries its elements' errors in proportion.", "Without spin–orbit coupling, which lowers free atoms of Tl, Pb, Bi and Po, the cohesive energy is too high.", "The states at the Fermi level are averaged over about 0.1 eV.", "A label such as Pd1 counts that element's sites, in the structure's order."], "structure": {"cell": {"a": 4.898, "b": 4.765, "c": 10.77, "beta": 91.87}, "sites": [["Sr", "2e", 0.2387, 0.25, 0.238], ["Pd", "2e", 0.2538, 0.25, 0.6292], ["Pd", "2e", 0.8103, 0.25, 0.0001], ["Bi", "2e", 0.2924, 0.25, 0.8795], ["Bi", "2e", 0.7484, 0.25, 0.5041]], "relaxed_in": "r²SCAN+rVV10", "before_relaxation": {"source": "a calculated one from the Materials Project", "space_group": "P2_1/m", "cell": {"a": 4.926, "b": 4.817, "c": 10.807, "beta": 91.77}, "sites": [["Sr", "2e", 0.2406, 0.25, 0.2372], ["Pd", "2e", 0.2565, 0.25, 0.6291], ["Pd", "2e", 0.8099, 0.25, 0.0005], ["Bi", "2e", 0.2907, 0.25, 0.88], ["Bi", "2e", 0.7505, 0.25, 0.5033]]}}, "values": {"formation_energy_eV_per_atom": -0.637, "energy_above_hull_meV_per_atom": 0, "cohesive_energy_eV_per_atom": 3.82, "band_gap_eV": 0.0, "states_at_fermi_level_per_eV_per_atom": 0.41, "unenhanced_sommerfeld_coefficient_mJ_per_K2_per_mol_of_atoms": 0.97, "density_g_per_cm3": 9.5, "volume_Å3_per_atom": 25.12, "magnetic_order": "none", "formation_energy_with_spin_orbit_eV_per_atom": -0.596, "band_gap_with_spin_orbit_eV": 0.0, "states_at_fermi_level_with_spin_orbit_per_eV_per_atom": 0.44, "dimensions_of_bonding": 3, "is_polar": false, "nearest_neighbours_Å": {"Pd–Bi": 2.7, "Sr–Pd": 3.26}, "neighbours": {"Sr": "8 Pd at 3.26 to 3.86 Å and 9 Bi at 3.57 to 3.88 Å", "Pd1": "5 Bi (1 at 2.70, 3 at 2.78 and 1 at 2.81 Å) and 4 Sr (2 at 3.70 and 2 at 3.71 Å)", "Pd2": "4 Bi (1 at 2.73, 2 at 2.77 and 1 at 2.81 Å), 2 Pd at 3.02 Å and 4 Sr (1 at 3.26, 2 at 3.50 and 1 at 3.86 Å)", "Bi1": "5 Pd at 2.70 to 2.81 Å and 4 Sr (2 at 3.57 and 2 at 3.72 Å) [1 more Sr at 3.88 Å]", "Bi2": "4 Pd (3 at 2.78 and 1 at 2.81 Å), 4 Bi (2 at 3.40 and 2 at 3.43 Å) and 4 Sr (2 at 3.66, 1 at 3.74 and 1 at 3.80 Å) [distorted cuboctahedron]"}, "lowest_mixture_of_other_formulas": [{"formula": "SrPdBi", "space_group": "Pnma", "share_of_atoms": 0.6, "formation_energy_eV_per_atom": -0.833, "structure_is_by_analogy": true}, {"formula": "PdBi", "space_group": "P6_3/mmc", "share_of_atoms": 0.4, "formation_energy_eV_per_atom": -0.306, "structure_is_from": "the Materials Project"}], "energy_above_that_mixture_meV_per_atom": -15}, "measured": ["Measured on SrPd2Bi2 (CaBe2Ge2 type, P4/nmm): band gap 0 eV (a metal, no gap)."], "notes_on_the_results": {"notes": ["The formation energy is relative to fcc Sr (ferromagnetic in r²SCAN+rVV10, unlike the real metal; the moments lower it by about 8 meV per atom), fcc Pd (ferromagnetic in r²SCAN+rVV10, unlike the real metal; the moments lower it by about 10 meV per atom) and rhombohedral Bi.", "Another structure of this formula, one from the Materials Project in space group P4/nmm, lies 6 meV per atom above the crystal.", "The relaxed crystal is itself among the listed phases, one from the Materials Project, and the Materials Project or the COD lists a sample in its space group.", "No lower state came from starting with parallel spins."]}, "run_times": {"relaxation_and_ground_state": ["r²SCAN+rVV10 single point, 2 runs (10 atoms): 12 s (40 k-points, spin-polarised) and 15 s (128 k-points, light settings) on 4 vCPUs (AMD EPYC).", "r²SCAN+rVV10 single point, 3 runs (10 atoms): from 7 s (128 k-points, spin-polarised, light settings) to 14 s (360 k-points) on 16 vCPUs (AMD EPYC), summing to 29 s.", "r²SCAN+rVV10 relaxation, 2 runs (10 atoms): 18 s (168 k-points, 6 steps) and 22 s (360 k-points, 4 steps) on 16 vCPUs (AMD EPYC).", "r²SCAN+rVV10 single point with band energies (10 atoms, 168 k-points, bands at 232 k-points): 17 s on 16 vCPUs (AMD EPYC).", "r²SCAN+rVV10 single point with density of states (10 atoms, 72 k-points, 576-point k-mesh for the density of states): 12 s on 16 vCPUs (AMD EPYC).", "r²SCAN+rVV10+SOC single point with density of states (10 atoms, 72 k-points, 576-point k-mesh for the density of states): 46 s on 16 vCPUs (AMD EPYC).", "Together these used 40 vCPU-minutes."]}}